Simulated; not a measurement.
{"formula": "K4(CO3)2·3H2O", "space_group": "C2/c", "property": "dielectric response", "method": {"name": "r²SCAN perturbation theory for the field, and r²SCAN+rVV10 finite displacements for the vibrations, at 0 K", "program": "dft"}, "notes": ["Harmonic stretches of bonds to H lie several per cent above the real ones.", "Any group that turns in the real crystal, and would add to the static permittivity, is held here in one orientation.", "The indices and the reflectance, at normal incidence, hold well below the gap and above the vibrations, and the polarisability is by Clausius and Mossotti's relation. A single permittivity is a mean over directions, and the single index and the reflectance follow from the mean electronic permittivity. The principal indices are listed lowest first, and the birefringence is their spread.", "Tensors have x along a and y in the plane of a and b, and a Born tensor is that of the atom at its site's listed position, with a row for each direction of the field. An element's sites are numbered in the structure's order.", "The listed frequencies are harmonic, at Γ and transverse, with each degenerate set given once. Stability away from Γ wasn't calculated.", "The remaining notes are on the crystal's structure and ground state.", "The gap in r²SCAN+rVV10 is typically 20 to 30% too narrow, by our tests."], "caution": "Some of these results are doubtful; see the notes after them.", "structure": {"cell": {"a": 11.743, "b": 13.552, "c": 7.032, "beta": 120.51}, "sites": [["K", "4e", 0, 0.1135, 0.25], ["K", "4e", 0, 0.8159, 0.25], ["K", "8f", 0.1448, 0.3506, 0.5434], ["H", "8f", 0.0689, 0.453, 0.8481], ["H", "8f", 0.1771, 0.0275, 0.6287], ["H", "8f", 0.2128, 0.0721, 0.0478], ["C", "8f", 0.1913, 0.3249, 0.1509], ["O", "4e", 0, 0.4998, 0.25], ["O", "8f", 0.1047, 0.2693, 0.1546], ["O", "8f", 0.1478, 0.041, 0.08], ["O", "8f", 0.1748, 0.3566, 0.9643], ["O", "8f", 0.2033, 0.1506, 0.6663]], "relaxed_in": "r²SCAN+rVV10", "starting_structure": "a measured one from the Crystallography Open Database"}, "values": {"static_permittivity": 6.38, "electronic_permittivity": 2.29, "ionic_permittivity": 4.09, "refractive_index": 1.51, "principal_refractive_indices": [1.5, 1.506, 1.536], "birefringence": 0.036, "reflectance_below_the_gap": 0.042, "electronic_polarisability_Å3_per_formula_unit": 17.3, "static_permittivity_tensor": [[7.8, 0, -0.46], [0, 5.89, 0], [-0.46, 0, 5.47]], "electronic_permittivity_tensor": [[2.27, 0, 0.01], [0, 2.25, 0], [0.01, 0, 2.36]], "born_charges_e": [{"site": "K1", "mean": 1.27, "tensor": [[1.31, 0, 0.03], [0, 1.24, 0], [0.02, 0, 1.27]]}, {"site": "K2", "mean": 1.17, "tensor": [[1.21, 0, 0.11], [0, 1.12, 0], [0.11, 0, 1.17]]}, {"site": "K3", "mean": 1.17, "tensor": [[1.16, -0.07, -0.06], [-0.08, 1.1, -0.09], [-0.05, -0.04, 1.25]]}, {"site": "H1", "mean": 0.59, "tensor": [[0.46, -0.25, 0.18], [-0.3, 0.67, -0.33], [0.29, -0.42, 0.63]]}, {"site": "H2", "mean": 0.63, "tensor": [[0.25, 0.09, 0.02], [0.03, 1.24, 0.22], [0.04, 0.38, 0.41]]}, {"site": "H3", "mean": 0.64, "tensor": [[0.93, 0.51, -0.15], [0.53, 0.63, -0.09], [-0.25, -0.16, 0.36]]}, {"site": "C", "mean": 2.05, "tensor": [[1.93, 1.21, 0.01], [1.28, 1.13, -0.19], [0.02, -0.15, 3.08]]}, {"site": "O1", "mean": -1.14, "tensor": [[-0.99, 0, -0.19], [0, -1.16, 0], [-0.33, 0, -1.27]]}, {"site": "O2", "mean": -1.42, "tensor": [[-1.79, -0.69, 0.04], [-0.75, -1.3, 0.02], [0.03, 0.01, -1.17]]}, {"site": "O3", "mean": -1.24, "tensor": [[-1.16, -0.21, 0.06], [-0.27, -1.53, 0.16], [0.12, 0.27, -1.03]]}, {"site": "O4", "mean": -1.54, "tensor": [[-1.3, -0.33, 0.37], [-0.35, -1.24, 0.54], [0.39, 0.65, -2.08]]}, {"site": "O5", "mean": -1.52, "tensor": [[-1.23, -0.26, -0.47], [-0.24, -1.29, -0.31], [-0.49, -0.42, -2.03]]}], "infrared_active_frequencies_cm-1": [33, 64, 78, 93, 96, 110, 114, 118, 124, 129, 134, 143, 143, 149, 156, 159, 169, 171, 177, 181, 190, 194, 203, 212, 248, 258, 266, 282, 293, 304, 622, 672, 674, 689, 699, 723, 749, 749, 829, 862, 888, 892, 941, 973, 1000, 1076, 1077, 1372, 1404, 1473, 1501, 1647, 1653, 1715, 3140, 3150, 3246, 3252, 3308, 3345], "permittivity_that_each_adds": [0.89, 0.06, 0.01, 0.04, 0.0, 0.02, 0.05, 0.09, 0.0, 0.03, 0.53, 0.06, 0.06, 0.02, 0.02, 0.34, 0.06, 0.13, 0.1, 0.5, 0.12, 0.07, 0.14, 0.02, 0.03, 0.16, 0.02, 0.1, 0.0, 0.0, 0.0, 0.0, 0.0, 0.0, 0.0, 0.0, 0.01, 0.03, 0.0, 0.0, 0.02, 0.01, 0.01, 0.0, 0.0, 0.0, 0.0, 0.11, 0.0, 0.05, 0.03, 0.0, 0.0, 0.0, 0.02, 0.0, 0.0, 0.02, 0.01, 0.01], "other_optical_frequencies_cm-1": [63, 71, 75, 87, 90, 99, 108, 110, 110, 116, 119, 121, 129, 135, 137, 148, 149, 153, 160, 160, 166, 170, 176, 177, 188, 201, 217, 263, 263, 273, 288, 292, 319, 620, 671, 674, 695, 704, 723, 753, 766, 844, 859, 890, 894, 943, 981, 1004, 1076, 1077, 1388, 1389, 1458, 1468, 1644, 1648, 1718, 3147, 3159, 3250, 3253, 3330, 3353], "highest_polar_longitudinal_frequency_cm-1": 3391}, "measured": ["Measured: refractive index 1.51 (at 589 nm, greatest principal value).", "Measured: refractive index 1.482 (monoclinic, at 589 nm, middle principal value)."], "ground_state": {"method": "r²SCAN+rVV10", "program": "dft", "energy_above_hull_meV_per_atom": 0, "magnetic_order": "none"}, "notes_on_the_results": {"notes": ["Of the 4.09 that the ions add to the mean permittivity, 0.89 comes from the vibration at 33 cm⁻¹ (kinetic energy 86% O and 11% K), 0.53 from that at 134 cm⁻¹ (61% O and 33% K) and 0.50 from that at 181 cm⁻¹ (46% O and 46% K). The polar vibrations' mean frequency, weighted by what each adds and taken over inverse squares, is 65 cm⁻¹.", "The lowest optical vibration's kinetic energy is 86% O and 11% K, and the highest one's 96% H.", "The lowest vibration at Γ, at 33 cm⁻¹, is too near zero to tell whether the crystal would distort.", "The structure's symmetry forbids piezoelectricity."], "on_the_method": {"known_error": "In our tests against measurements, in r²SCAN, electronic permittivities of main-group and closed-shell compounds were typically 4% too high (65 crystals), and static ones under 20 were 4% off (85, mostly measured at room temperature), but no tested crystal was molecular or hydrogen-bonded."}}, "run_times": {"this_property": ["r²SCAN+rVV10 finite-difference Γ-point phonons with their ground state (42 atoms, 24 k-points): 7.3 min on 16 vCPUs (Intel Xeon).", "r²SCAN DFPT permittivity and Born charges with their ground state (42 atoms, 24 k-points, further k-points of its own for the field's response): 17 s on 16 vCPUs (AMD EPYC).", "Together these used 2.0 vCPU-hours."]}}